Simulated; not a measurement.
{"formula": "Sc3Hf2Zr", "space_group": "P2_1/m", "property": "optical response and colour of a metal", "method": {"name": "r²SCAN", "program": "dft", "known_error": "In our tests on 21 metals, its reflectance near 633 nm missed the measured one by 4 percentage points in the median, but by 19 to 28 in copper, TiN and AuAl₂, and in an earlier test by 38 in VN."}, "notes": ["The spectrum is that of independent particles, without local fields or spin–orbit coupling. The free electrons' damping isn't calculated, but taken as 0.1 eV. The transitions between bands are smeared by 0.1 eV, and their lifetimes, which would smooth peaks and dips, are left out.", "A reflectance is a flat surface's at normal incidence, and the colour is that of its mirror reflection in daylight. They and ε are means over polarisations. The film is free-standing and has that mean ε, and the sunlight is AM1.5G. The sphere is far smaller than the wavelength, and a value for a range is a mean over photon energy. The dip is the lowest clear local minimum from 390 to 750 nm, and its place is only rough.", "The lowest plasmon is taken as the first energy at which ε₁ rises through zero with an ε₂ under 2, or under 5 if that zero is sharp. The strongest peak of energy loss can lie far higher. Over 8 eV ε₁ often grazes zero, so the plasmon can be many eV wide, and another zero could have counted. Its energy hasn't been tested against measurement."], "values": {"unscreened_plasma_energy_of_free_electrons_eV": 2.82, "least_unscreened_plasma_energy_over_polarisations_eV": 2.59, "polarisation_of_plasmon_and_onset": "in the direction in which the crystal conducts best", "lowest_plasmon_eV": 14.92, "interband_onset_eV": null, "reflectance_percent": {"450 nm": 57, "550 nm": 55, "633 nm": 51, "650 nm": 51}, "permittivity_at_633_nm": {"ε1": 4.9, "ε2": 21}, "dip_in_reflectance": {"wavelength_nm": 700, "reflectance_percent": 50}, "interband_ε2": {"0.5 eV": 40, "0.75 eV": 36, "1 eV": 30, "1.25 eV": 27, "1.5 eV": 21, "2 eV": 22, "3 eV": 15, "5 eV": 5.8}, "colour_CIELAB": {"L*": 79, "a*": 0, "b*": -2, "C*": 2}, "sunlight_absorbed_by_an_opaque_piece_percent": 44, "daylight_through_a_10_nm_film_percent": 20, "width_of_hyperbolic_range_eV": 0.0, "absorption_of_a_small_sphere_in_water_um2_per_um3": {"400 to 700 nm": 14, "700 to 1350 nm": 5.7}, "mean_interband_ε2_from_800_to_2500_nm": 30}, "structure": {"cell": {"a": 6.587, "b": 5.054, "c": 8.656, "beta": 102.1}, "sites": [["Sc", "2e", 0.0214, 0.25, 0.115], ["Sc", "2e", 0.3554, 0.25, 0.4458], ["Sc", "2e", 0.6876, 0.25, 0.7818], ["Hf", "2e", 0.5283, 0.25, 0.1087], ["Hf", "2e", 0.8638, 0.25, 0.4448], ["Zr", "2e", 0.198, 0.25, 0.7758]], "relaxed_in": "r²SCAN", "starting_structure": "a calculated one from the Alexandria database"}, "ground_state": {"method": "r²SCAN", "program": "dft", "energy_above_hull_meV_per_atom": 26, "magnetic_order": "none"}, "notes_on_the_results": {"notes": ["The free electrons' plasma energy is 2.82 eV (3.1 along b, 2.8 at 39° from c and 2.6 at 27° from a). The plasmon is given for light polarised in the direction in which the crystal conducts best. That polarisation's ε₁ first rises through zero at 0.70 eV, but with an ε₂ of 44 that is too damped to count as a plasmon. The lowest zero that is sharp, or has little loss, is the plasmon at 14.92 eV.", "For light polarised in the direction in which the crystal conducts best, the ε₂ of the transitions between bands is already over 1 at 0.3 eV, the lowest energy that is looked at, so no onset is given. A clear window, in which it stays under 1 just above the plasmon, is looked for only where the plasmon lies under 5 eV.", "At 633 nm, by axis, ε is 0.95 + 27i along b, 5.8 + 19i at 28° from a and 7.9 + 18i at 41° from c. Depending on the polarisation, the reflectance runs from 47 to 58%, a contrast of 11 points.", "The absorption of a small sphere of it in water has no strong, clear peak between 0.5 and 5 eV, but rises to 91 μm² per μm³ by 5 eV. The sphere's plasmon needs ε₁ near −3.5 and a small ε₂.", "From 6.74 eV to 7.78 eV, ε₁ is negative for one polarisation and positive for another, and that is the widest of several such stretches. But to count as hyperbolic it has to be larger in size than ε₂ in both, and no such range is 0.05 eV wide. Within that stretch it comes nearest at 7.00 eV, where ε is −1.5 + 2.1i along b and 1.2 + 2.9i at 44° from c."]}, "run_times": {"this_property": ["r²SCAN single point with independent-particle optics (12 atoms, 210 k-points, 105-point k-mesh for the optics, 237 bands, k·p interpolation between the k-points): 51 s on 16 vCPUs (AMD EPYC)."]}}